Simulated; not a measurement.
{"formula": "Mg3AsN", "space_group": "P4/mbm", "property": "Bader charges", "method": {"name": "r²SCAN, with Bader's analysis of the density", "program": "our DFT code", "known_error": "In our tests on over 100 crystals, our DFT code's and VASP's mean charges of an element differed by 0.01 e in the median, and by about 0.3 e at most, in perchlorates, where our DFT code's match a calculation with all the electrons."}, "notes": ["A Bader charge is not an oxidation state: in a salt it's usually smaller, and in an alloy it also counts how the atoms share the space.", "Our own script averages the atoms' charges, and gives any maximum of the density on a bond between two like atoms of a non-metal or metalloid to those atoms.", "The remaining notes are on the crystal's structure and ground state.", "The gap in r²SCAN is typically 20 to 30% too narrow, by our tests."], "values": {"mean_charges_e": {"Mg": 1.67, "As": -2.46, "N": -2.54}, "mean_basin_volumes_Å3": {"Mg": 5.6, "As": 38.2, "N": 19.5}}, "structure": {"cell": {"a": 5.942, "c": 4.213}, "sites": [["Mg", "2a", 0, 0, 0], ["Mg", "4h", 0.2289, 0.7289, 0.5], ["As", "2d", 0, 0.5, 0], ["N", "2b", 0, 0, 0.5]], "relaxed_in": "r²SCAN", "starting_structure": "a calculated one from the Open Quantum Materials Database"}, "ground_state": {"method": "r²SCAN", "program": "our DFT code", "energy_above_hull_meV_per_atom": 0, "magnetic_order": "none"}, "run_times": {"this_property": ["Our DFT code, r²SCAN single point with Bader charges (10 atoms, 250 k-points): 9 s on 4 vCPUs (AMD EPYC)."]}}